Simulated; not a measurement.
{"formula": "Y4Sb3Te", "space_group": "Pmmm", "property": "phonon-limited electrical resistivity", "method": {"name": "Harmonic phonons and their coupling to the electrons by linear response in r²SCAN, without spin–orbit coupling, and then the Boltzmann equation, whose result our own script scales to the converged plasma energy", "program": "dft", "known_error": "In our tests it gave 0.35 to 1.6 times the measured resistivities of 37 compounds, and typically 0.85 times."}, "notes": ["The mesh of phonons stands for a supercell 12 Å wide. The electrons' smearing of 0.4 eV, with which the phonons were calculated, can hide a weak charge-density wave. For the sums over the Fermi surface, the phonons and their coupling were interpolated onto a much denser mesh.", "The resistivity that is given without an axis is the inverse of the conductivity's mean over directions, the mean free path is a mean too, and the plasma energy a root mean square.", "The mean free path isn't scaled to the converged plasma energy, and its convergence with the mesh for the Fermi surface wasn't checked. With an eighth of the points on the mesh for the Fermi surface, the resistivity comes out within 1%, and the wire's differs by under 1%. The full mesh's density of states is within 3% of the converged one. The phonons' own mesh wasn't refined. At q = (0, 0, 0.5), q = (0, 0.5, 0.5), q = (0.5, 0, 0.5) and q = (0.5, 0.5, 0.5) in the reciprocal axes of the cell that is given, where a distortion would double the primitive cell, the phonons are merely interpolated, so an instability there could be missed.", "In our tests on 20 superconductors, λ in r²SCAN was typically 1.5 times the value inferred from experiment."], "values": {"resistivity_300K_microohm_cm": 20, "resistivity_by_axis_300K_microohm_cm": {"a": 20, "b": 20, "c": 21}, "resistivity_rise_300K_percent_per_K": 0.36, "resistivity_77K_microohm_cm": 3.4, "resistivity_of_8nm_wire_along_best_of_three_axes_300K_microohm_cm": 40, "current_weighted_mean_free_path_300K_nm": 15, "drude_lifetime_300K_fs": 20, "electronic_thermal_conductivity_by_wiedemann_franz_300K_W_per_m_K": 36, "plasma_energy_eV": 3.5, "plasma_energy_by_axis_eV": {"a": 3.5, "b": 3.5, "c": 3.4}, "root_mean_square_fermi_speed_1e6_m_per_s": 0.75, "states_of_both_spins_at_fermi_level_per_eV_per_atom": 0.25, "electron_phonon_coupling_lambda": 0.17, "transport_electron_phonon_coupling": 0.22, "phonon_energy_below_which_half_of_the_transport_coupling_lies_meV": 17, "phonon_energy_below_which_half_of_the_resistivity_at_77K_lies_meV": 16}, "structure": {"cell": {"a": 4.365, "b": 6.171, "c": 8.731}, "sites": [["Y", "1a", 0, 0, 0], ["Y", "1c", 0, 0, 0.5], ["Y", "2t", 0.5, 0.5, 0.2419], ["Sb", "1e", 0, 0.5, 0], ["Sb", "2s", 0.5, 0, 0.2518], ["Te", "1g", 0, 0.5, 0.5]], "relaxed_in": "r²SCAN+rVV10", "starting_structure": "a calculated one from the Alexandria database"}, "ground_state": {"method": "r²SCAN+rVV10", "program": "dft", "energy_above_hull_meV_per_atom": 2, "magnetic_order": "none"}, "notes_on_the_results": {"notes": ["The values aren't for the structure given, but for the one to which it relaxes again in r²SCAN without dispersion forces, where its volume is 1.3% larger.", "In μΩ cm, the resistivity is 1207 times the transport coupling, λ_tr, over the square of the plasma energy in eV, times 0.97 for how fully 300 K excites the phonons, and times 0.98 for the rest: the current favours the states that scatter least, and the bands change within kT of the Fermi level. The rise with temperature and the value at 77 K are by Ziman's formula, which at 77 K lay 10 to 80% above the full Boltzmann equation in our tests.", "The wire is a square one along b, the best of three directions at right angles, whose walls scatter every electron diffusely. Wires in other directions may differ: in our two tests on cubic metals, they gave up to 7% more in NiAl, and about twice as much in ReO₃."]}, "run_times": {"this_property": ["r²SCAN single point, 2 runs (8 atoms): 10 s (54 k-points) and 34 s (360 k-points) on 4 vCPUs (Intel Xeon).", "r²SCAN relaxation (8 atoms, 180 k-points, 4 steps): 9 s on 16 vCPUs (Intel Xeon).", "r²SCAN DFPT electron–phonon coupling with its ground state, Boltzmann resistivity and Eliashberg equations (8 atoms, 216 k-points, 8-point q-mesh, 4,096-point fine k- and q-mesh): 66 min on 60 vCPUs (Intel Xeon).", "Together these used 66 vCPU-hours."]}}